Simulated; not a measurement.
{"formula": "ScNbPd2Sn2", "space_group": "Pmn2_1", "property": "elastic stiffness", "method": {"name": "r²SCAN, from the stresses under strains of about 1% with the atoms relaxed, at 0 K", "program": "dft", "known_error": "In our tests of r²SCAN on semiconductors and insulators without moments, the bulk modulus was typically 6% from the measured one (167 crystals), and the shear modulus 4%, mostly too high (57). The strained cells have tetrahedra with Blöchl's correction."}, "notes": ["The constants are the independent ones, in Voigt's notation, with x along a and y in the plane of a and b.", "The first three moduli are a polycrystal's, as Hill's means of Reuss's and Voigt's bounds, and they give the sound speeds and the Debye temperature. The hydrostatic bulk modulus is a single crystal's, in the limit of zero pressure. The minimum conductivity is Cahill's estimate of what vibrations alone would carry in the same solid fully disordered, at high temperature, and isn't the crystal's.", "An elastically stable crystal can still have unstable vibrations.", "The values leave out spin–orbit coupling.", "The remaining notes are on the crystal's structure and ground state.", "In an intermetallic compound, boride, carbide or silicide of a transition metal, the gap in r²SCAN can be too wide as well as too narrow."], "caution": "The crystal's structure or ground state is in some doubt; see the notes after the results.", "values": {"bulk_modulus_GPa": 126, "shear_modulus_GPa": 56.3, "young_modulus_GPa": 147, "poisson_ratio": 0.31, "elastically_stable": true, "elastic_constants_GPa": {"C11": 206, "C12": 77.1, "C13": 96.3, "C22": 205, "C23": 94.3, "C33": 187, "C44": 64.8, "C55": 65.0, "C66": 45.9}, "density_g_per_cm3": 7.89, "hydrostatic_bulk_modulus_GPa": 126, "bulk_modulus_bounds_GPa": [126, 126], "shear_modulus_bounds_GPa": [55.5, 57.1], "universal_anisotropy_index": 0.14, "bulk_over_shear_modulus": 2.23, "young_moduli_along_x_y_z_GPa": [151, 152, 123], "linear_compressibilities_along_x_y_z_per_TPa": [2.62, 2.67, 2.65], "longitudinal_sound_speed_km_per_s": 5.05, "transverse_sound_speed_km_per_s": 2.67, "mean_sound_speed_km_per_s": 2.99, "debye_temperature_K": 324, "minimum_lattice_thermal_conductivity_W_per_m_K": 0.77}, "structure": {"cell": {"a": 4.429, "b": 8.897, "c": 6.283}, "sites": [["Sc", "2a", 0, 0.1219, 0], ["Nb", "2a", 0, 0.6265, 0.0069], ["Pd", "2a", 0, 0.3834, 0.2615], ["Pd", "2a", 0, 0.8659, 0.2456], ["Sn", "2a", 0, 0.1254, 0.4949], ["Sn", "2a", 0, 0.6259, 0.5109]], "relaxed_in": "r²SCAN", "starting_structure": "a calculated one from the Open Quantum Materials Database"}, "ground_state": {"method": "r²SCAN", "program": "dft", "energy_above_hull_meV_per_atom": 12, "magnetic_order": "none"}, "notes_on_the_results": {"notes": ["The remaining notes are on the crystal's structure and ground state.", "The crystal lies 12 meV per atom above another structure of this formula, one from our own calculations in space group I-42d."]}, "run_times": {"this_property": ["r²SCAN relaxation in a fixed cell for the elastic constants, 6 runs (12 atoms, 1,320 k-points): from 71 s (5 steps) to 1.7 min (6 steps) on 16 vCPUs (AMD EPYC), summing to 7.8 min."]}}